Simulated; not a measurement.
{"formula": "NdNi2Sn2", "space_group": "I4/mmm", "property": "orbital make-up of the electronic states", "method": {"name": "r²SCAN, with Löwdin's projections of the states", "program": "our DFT code", "known_error": "In our tests on 61 crystals, our DFT code and VASP agreed within 0.05 eV on a centre and 1 point on a share nine times in ten, but another choice of orbitals often changes a share by 10 to 60% of itself, and typically moves a centre by 0.1 eV, or by 0.3 for an early metal's d and 0.7 for a metal's p."}, "notes": ["Our DFT code projects the states on free atoms' orbitals, made orthogonal by Löwdin's method, and our own script averages over energy, so counts and shares are approximate.", "A shell's centre is the mean energy of the middle 80% of its filled states, over all its element's atoms, and its marks are the means around their 10% and 90% points. Its count includes its share of the bonds, so a formally empty shell has one too.", "Energies are from the Fermi level, and states are counted down to −12 eV, or −17 for Nd 5d, Sn 5s and Sn 5p. A shell may have gaps between its marks, so its centre is a mean and needn't be a level. Weight in a distant band can pull a mark far out, and the centre too.", "Densities of states are of both spins, and are converged to about 5%, except beside narrow peaks and in dips. Those at the Fermi level are averaged over about 0.1 eV, so beside a steep edge they take in its tail.", "The rest of the states lies in shells that aren't named, such as most elements' outer s, or in no orbital, as between the atoms. Most metals' empty p shells aren't projected on, so their neighbours' counts and shares take in part of that weight.", "The d shell of Nd is wide enough to take in part of the neighbours' states, so its weight in the filled states and at the Fermi level can be too high.", "These states are calculated without spin–orbit coupling, which would split Sn 5p.", "The remaining notes are on the crystal's structure and ground state.", "A real form can lie above another if it is made at high pressure or temperature. DFT can also misrank two forms, as r²SCAN puts rutile above anatase, and hcp Co above bcc.", "Nd is calculated as trivalent, with its 4f electrons held in the core, so their moment and levels are left out. Its PAW file is pslibrary's, regenerated with an added f projector that was set by agreement with VASP.", "The ground state's values with spin–orbit coupling are our DFT code's without it, plus the changes that VASP finds in r²SCAN, since our DFT code can't add it with our PAW files that hold 4f electrons in the core."], "caution": "The crystal's structure or ground state is in some doubt; see the notes after the results.", "structure": {"cell": {"a": 4.408, "c": 10.397}, "sites": [["Nd", "2a", 0, 0, 0], ["Ni", "4d", 0, 0.5, 0.25], ["Sn", "4e", 0, 0, 0.3623]], "relaxed_in": "r²SCAN", "starting_structure": "a calculated one from the Materials Project"}, "values": {"filled_shells": {"Nd 5d": {"electrons_per_atom": 2.2, "centre_eV": -2.13, "lower_mark_eV": -6.7, "upper_mark_eV": -0.2}, "Ni 3d": {"electrons_per_atom": 9.0, "centre_eV": -1.67, "lower_mark_eV": -2.8, "upper_mark_eV": -0.6}, "Sn 5s": {"electrons_per_atom": 1.4, "centre_eV": -7.92, "lower_mark_eV": -9.5, "upper_mark_eV": -4.0}, "Sn 5p": {"electrons_per_atom": 3.0, "centre_eV": -2.99, "lower_mark_eV": -5.6, "upper_mark_eV": -0.8}}, "states_at_the_fermi_level_per_eV_per_atom": 0.67, "mean_states_per_eV_per_atom_in_ranges_from_the_fermi_level": {"−1.5 to 0 eV": 1.33, "−0.3 to 0 eV": 0.86, "0 to 0.3 eV": 0.51, "0 to 1.5 eV": 0.35}, "shares_at_the_fermi_level_percent": {"Ni 3d": 46, "Nd 5d": 26, "Sn 5p": 20, "Sn 5s": 3, "the rest": 5}, "states_at_the_fermi_level_per_eV_per_atom_of_its_element": {"Nd 5d": 0.87, "Ni 3d": 0.77, "Sn 5s": 0.044, "Sn 5p": 0.34}}, "ground_state": {"method": "r²SCAN", "program": "our DFT code", "energy_above_hull_meV_per_atom": 49, "magnetic_order_without_4f_moments": "none"}, "notes_on_the_results": {"notes": ["Within 1.5 eV of the Fermi level the density of states, per eV and atom and averaged over about 0.1 eV, is highest (3.50) at −1.40 eV. It stays above half of that from −1.88 to −1.23 eV, which reaches beyond those 1.5 eV. Within 1.5 eV of the Fermi level it is lowest (0.16) at the upper end of that range.", "The remaining notes are on the crystal's structure and ground state.", "The crystal lies 49 meV per atom above another structure of this formula, one from the Materials Project in space group P4/nmm."]}, "run_times": {"this_property": ["Our DFT code, r²SCAN single point with density of states (5 atoms, 9×9×9 k-mesh, 16×16×16 k-mesh for the density of states): 50 s on 4 vCPUs (AMD EPYC)."]}}